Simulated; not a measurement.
{"formula": "CaCO3", "space_group": "Pnma", "property": "point defect", "of": {"defect": "interstitial Li"}, "method": {"name": "HSE06 supercell at one k-point, with the atoms held where r²SCAN left them after a search in PBEsol, and corrected for its size", "program": "VASP 6.6.1, with our DFT code for the band gap and the permittivities, and pydefect 0.10.1 for the correction"}, "notes": ["Charges from +1 to −1 were calculated, in a supercell of 80 atoms whose images lie 9.9 Å apart. There, at one mean-value k-point, away from Γ, VASP relaxed seven defect structures with PBEsol, and then, with r²SCAN, the best at each charge that the defect held. A relaxation stops, often at its first step in the second functional, once it is predicted to gain under 4 meV more in the first or 8 meV in the second, and that gain is counted. One that runs out of steps may have up to 50 meV left. The size correction (after Kumagai and Oba) uses a static permittivity of 6.9 to 12.1 by axis.", "Only its likeliest places were calculated, so a lower one may have been missed. Only the nearest neighbours are listed, so longer bonds may be left out.", "The remaining notes are on the crystal's structure and ground state.", "The gap in r²SCAN is typically 20 to 30% too narrow, by our tests."], "caution": "Some of these results are doubtful; see the notes after them.", "values": {"host_band_gap_eV": 6.22, "stable_charges": null, "transition_levels": null}, "structure": {"cell": {"a": 5.694, "b": 4.956, "c": 7.945}, "sites": [["Ca", "4c", 0.2404, 0.25, 0.0848], ["C", "4c", 0.0866, 0.25, 0.7377], ["O", "4c", 0.0972, 0.25, 0.5769], ["O", "8d", 0.0884, 0.0258, 0.8195]], "relaxed_in": "r²SCAN", "starting_structure": "a measured one from the Crystallography Open Database"}, "ground_state": {"method": "r²SCAN", "program": "our DFT code", "energy_above_hull_meV_per_atom": 0, "magnetic_order": "none"}, "notes_on_the_results": {"notes": ["VASP then ran HSE06 on three of the defect's structures and on the perfect cell, with the atoms held. Those are the states that were stable in r²SCAN or might become so, and the hybrid hasn't tested any other charge. The valence-band top is the perfect cell's highest level, moved by r²SCAN's step from its k-point to the true top, and the gap of 6.2 eV is HSE06's by our DFT code.", "The study in r²SCAN has these doubts. At a charge of 0 the electron is loosely trapped. In our tests such ones came out up to 1.1 eV deeper than in HSE06, so that charge's energy and levels aren't settled. A charge more negative than 0 would be unusual for this defect, and isn't counted. Whether a charge more negative than 0 is stable isn't known, since that turns on an energy that this method can't give. The hybrid ran only on its structures, so a level beside a charge of −1 isn't settled here either.", "As the Fermi level rises through the gap, the defect's charge seems to go from +1 to −1. (+1/−1) isn't settled, and came out 4.57 eV above the valence-band top and 1.65 eV below the conduction-band bottom. It takes more than one electron at once (negative U), and there the charge 0 lies 0.86 eV higher.", "Counting from the valence-band top, the study from r²SCAN's energies, in the same gap, has (+1/0) at 4.45 eV; (0/−1) at 4.60 eV. That study's energy at a charge of 0 isn't plain r²SCAN's, whose self-interaction tends to spread a carrier. The trapped electron's energy is taken from its orbital, as calculated in the same structure without that carrier. Not all of that study's levels are settled.", "At a charge of +1, it has 3 O at 1.76 to 1.87 Å. At a charge of −1, it has 4 O at 1.83 to 1.90 Å.", "With self-interaction taken out, the study in r²SCAN traps an electron 1.76 eV from the conduction-band bottom, at a charge of 0. Methods can differ by half an eV or more on such a carrier, even on one structure.", "At a charge of −1 the defect has more electrons than its kind usually holds. The extra electrons may be trapped on the host's atoms beside it, and no run shows whether they would be lower if trapped far away.", "HSE06 often makes so wide a gap too narrow, by a few tenths of an eV or, in the widest, by over 2 eV, so levels may lie further from one edge or both than is given, and one just inside the true gap may be missed."], "on_the_method": {"known_error": "This sort of defect wasn't checked systematically, but donors' levels deeper than 0.1 eV were 0.3 eV from measured ones on average, and anion vacancies' 0.5 eV."}}, "run_times": {"this_property": ["Our DFT code, r²SCAN single point (20 atoms, 54 k-points): 15 s on 4 vCPUs (Intel Xeon).", "Our DFT code, HSE06 single point with band energies (20 atoms, 24 k-points, bands at 1 k-point): 47 s on 16 vCPUs (Intel Xeon).", "Our DFT code, r²SCAN single point with band energies (20 atoms, 90 k-points, bands at 4 k-points): 27 s on 4 vCPUs (Intel Xeon).", "Our DFT code, r²SCAN DFPT Γ-point phonons, permittivity and Born charges with their ground state (20 atoms, 54 k-points, further k-points of its own for the field's response): 48 s on 16 vCPUs (Intel Xeon).", "pydefect, finite-size charge corrections, 17 runs: 2 to 4 s each on 4 vCPUs, summing to 44 s.", "Its runs, timed or not, include those on the perfect crystal, and the semilocal search for the defect's structures."]}}